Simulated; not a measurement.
{"series": "Knocking F, kicked with any ligands of its own, off AlN, along the normal", "what_changes": "the face and its ending, and with them the slab", "about": "These values are gathered from the members' own records, and the series may have further members that aren't given here. A pair of members is compared in the methods that have both. The methods disagree on it if two put it in opposite orders, each by more than any stated margin, and it's otherwise too close to tell if one is within that margin. Signs are counted likewise. A percentage is null where the mean size is within the margin. Agreement between methods doesn't show that they're right.", "quantities": [{"quantity": "the least kick that takes it off, in eV", "methods_and_checks": ["Molecular dynamics in r²SCAN in VASP, on few k-points, with each threshold found to within 3%. Where surfaces are compared, each has one site, chosen for its few bonds to the host, and beside a foreign atom if any is. It needn't be the easiest site. A group's atoms all get the same velocity, and the threshold for a recoil of just one of them could be quite different. A sample was searched again in other functionals. Three thresholds in r²SCAN were checked against electron-beam damage. A threshold's largest part is the energy to free an atom, which was checked by 24 elements' cohesive energies, without zero-point or spin–orbit terms. In r²SCAN those are a mean of 0.36 eV (6%) off, and the differences between elements 0.51 eV (25%), of which 94% have the right sign. The three thresholds meet the marks that were set beforehand, and those differences miss theirs, of 20%. Neither check has a surface of this sort, so it's unchecked."], "members": [{"member": "AlN(0001), with three F for every four top Al atoms: F from atom 109, with 1 bond to Al", "note": "Its own record lists doubts.", "r²SCAN": 7.64}, {"member": "AlN(10-10), with one F on each top Al and one H on each top N: F from atom 96, with 1 bond to Al", "r²SCAN": 7.84}]}, {"quantity": "the frozen removal energy, in eV", "methods_and_checks": ["In VASP, on few k-points. The energy to take the kicked atoms far away with every atom frozen, theirs and the slab's, as single points on the r²SCAN structure. The slab and the free atoms are each neutral, and each the lowest that a few starting spins led to. The other methods start from r²SCAN's electronic states, and only rVV10 has long-range dispersion. Nothing relaxes, so it's more than a desorption energy. It can't be measured."], "members": [{"member": "AlN(0001), with three F for every four top Al atoms: F from atom 109, with 1 bond to Al", "note": "Its own record lists doubts.", "r²SCAN": 7.02, "r²SCAN+rVV10": 7.05, "PBEsol": 7.18, "RPBE": 6.68, "HSE06": 6.84}, {"member": "AlN(10-10), with one F on each top Al and one H on each top N: F from atom 96, with 1 bond to Al", "r²SCAN": 7.17, "r²SCAN+rVV10": 7.21, "PBEsol": 7.36, "RPBE": 6.79, "HSE06": 6.95}], "agreement": {"margin": 0.1, "all methods": {"on_each_member's_sign": {"agree": 2, "disagree": 0}, "on_each_pair's_order": {"agree": 1, "disagree": 0}}, "r²SCAN+rVV10 against r²SCAN": {"on_each_member's_sign": {"agree": 2, "disagree": 0}, "on_each_pair's_order": {"agree": 1, "disagree": 0}, "mean_difference": 0.035, "mean_absolute_difference_as_percent_of_the_mean_size": 0.5, "mean_absolute_difference_in_changes_between_members_as_percent_of_their_mean_size": 6.7}, "PBEsol against r²SCAN": {"on_each_member's_sign": {"agree": 2, "disagree": 0}, "on_each_pair's_order": {"agree": 1, "disagree": 0}, "mean_difference": 0.175, "mean_absolute_difference_as_percent_of_the_mean_size": 2.5, "mean_absolute_difference_in_changes_between_members_as_percent_of_their_mean_size": 20.0}, "RPBE against r²SCAN": {"on_each_member's_sign": {"agree": 2, "disagree": 0}, "on_each_pair's_order": {"agree": 1, "disagree": 0}, "mean_difference": -0.36, "mean_absolute_difference_as_percent_of_the_mean_size": 5.1, "mean_absolute_difference_in_changes_between_members_as_percent_of_their_mean_size": 26.7}, "HSE06 against r²SCAN": {"on_each_member's_sign": {"agree": 2, "disagree": 0}, "on_each_pair's_order": {"agree": 1, "disagree": 0}, "mean_difference": -0.2, "mean_absolute_difference_as_percent_of_the_mean_size": 2.8, "mean_absolute_difference_in_changes_between_members_as_percent_of_their_mean_size": 26.7}}}]}